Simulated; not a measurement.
{"material": "amorphous Zn₃₈In₃₃Sn₂₉ oxide", "family": "amorphous oxide semiconductors", "design": {"base": "Zn", "second": "In", "second_percent": 33, "third": "Sn", "third_percent": 29, "fourth": null, "fourth_percent": 0}, "nominal_atomic_percent": {"In": 13.44, "O": 59.27, "Sn": 11.81, "Zn": 15.48}, "method": "One cell of this glass, which learned potentials quenched from the melt and DFT then relaxed. One cell's values scatter about the glass's. Springs kept the hot anions from pairing. So fast a quench leaves more disorder than a real glass has, and the composition may really crystallise or unmix. VASP then calculated the cells in r²SCAN+rVV10 at one k-point, without spin. A cell counts as relaxed if no force is over 0.15 eV/Å. A learned potential proposes how the ions follow a strain or a field, and directions in which it slides are pinned. That can leave one cell's modulus a fifth too high. The moduli are Voigt's averages, an upper bound. Neighbours are counted within 1.32 times the cation's usual distance to its three nearest anions, and their means are over the cations. The mean bond length averages each kind of bond's median. The formation energy is from the elements' crystals and molecules, whose runs had their own cutoff and k-meshes, with no correction. The electrons' responses are plain r²SCAN's. ε∞ is from our DFT code, by perturbation theory on a 3×3×3 mesh, with the cells as VASP had relaxed them. The ions' part of κ is VASP's, with Born charges from a finite field at one k-point. The spectrum is VASP's, of independent electrons on a 3×3×3 mesh, with the empty bands raised by HSE06's shift. Tauc's line is fitted where α is 30,000 to 200,000 per cm, and no gap is given where it ends well below the cells' lowest transitions. The index is at 633 nm, from our DFT code's ε∞, with that spectrum's dispersion.", "check_against_measurements": {"summary": "Against measurements on dense films and bulk glasses of oxides and oxynitrides, this method's mean error, and its root-mean-square error in a change, were: density 1% low and 5% (45 cases); Young's modulus 18% low and 21% (29 cases); index 1% high and 3% (34 cases); dielectric constant κ 3% low and 37% (76 cases); Tauc gap 13% low and 23% (31 cases, and 1 with no value). Over amorphous materials of all sorts, they were 1% high and 2% for 50 bond lengths, and 1% high and 13% for 53 coordination numbers. No formation energy or thermal conductivity was compared. Those cases had ε∞ from VASP's finite field at one k-point, so the index and κ with our DFT code's ε∞ haven't been compared with measurements.", "properties": {"density": {"bar": "met", "least_change_taken_as_resolved": "12%"}, "Young's modulus": {"bar": "missed, with an error in a change of 21% (23% among films), against a bar of 11% and 64% for predicting no change", "least_change_taken_as_resolved": "26%"}, "refractive index": {"bar": "missed, with an error in a change of 4.1% among films, against a bar of 3.5% and 19% for predicting no change", "least_change_taken_as_resolved": "7%"}, "dielectric constant κ": {"bar": "missed, with an error in a change of 37% (45% among films), against a bar of 15% and 90% for predicting no change", "least_change_taken_as_resolved": "57%"}, "mean bond length": {"bar": "missed, with an error in a change of 2.7% among films, against a bar of 2% and 22% for predicting no change", "least_change_taken_as_resolved": "4%"}, "mean coordination number": {"bar": "missed, with an error in a change of 13% (15% among films), against a bar of 10% and 69% for predicting no change", "least_change_taken_as_resolved": "17%"}}}, "atoms_in_the_cell": {"In": 14, "O": 61, "Sn": 12, "Zn": 16}, "density_g_per_cm3": 6.501, "youngs_modulus_gpa": 110.49, "mean_coordination": 5.095, "mean_bond_length_angstrom": 2.07, "formation_energy_ev_per_atom": -1.702, "static_dielectric_constant": 17.395, "refractive_index": 2.196, "bulk_modulus_gpa": 97.36, "shear_modulus_gpa": 42.144, "electronic_dielectric_constant": 4.509, "hse06_gap_between_levels_at_gamma_ev": 1.836, "failures": [], "structure_from_the_learned_potential": {"cubic_cell_side_angstrom": 10.885, "positions_angstrom": {"In": [[8.126, 9.799, 1.478], [8.285, 2.555, 2.022], [4.278, 5.605, 6.203], [10.772, 0.599, 1.695], [6.56, 7.498, 8.226], [7.58, 4.034, 8.364], [8.22, 0.026, 4.518], [3.441, 2.621, 4.831], [6.503, 10.871, 7.315], [1.654, 0.642, 7.291], [10.598, 8.537, 3.954], [2.495, 3.056, 1.896], [5.588, 2.223, 10.641], [2.47, 4.306, 9.55]], "O": [[3.518, 5.947, 10.244], [3.597, 10.231, 3.05], [8.251, 6.274, 4.384], [3.445, 0.921, 8.463], [9.547, 10.549, 10.867], [7.981, 7.605, 6.642], [5.2, 7.19, 4.749], [3.179, 7.731, 2.065], [9.897, 5.906, 0.01], [0.398, 9.297, 2.049], [8.549, 10.555, 7.831], [3.231, 8.083, 7.768], [6.472, 0.656, 9.45], [8.407, 8.858, 3.506], [9.951, 8.193, 8.891], [3.001, 0.846, 5.685], [6.762, 9.743, 5.516], [1.84, 1.099, 1.262], [2.135, 9.679, 10.468], [5.414, 5.892, 7.816], [6.36, 1.102, 4.058], [0.809, 0.914, 9.312], [8.491, 4.651, 1.532], [0.568, 0.922, 3.751], [5.642, 3.484, 8.964], [7.076, 6.09, 9.738], [6.289, 6.518, 1.987], [4.196, 2.273, 2.839], [10.681, 4.656, 5.517], [4.975, 3.999, 5.01], [9.945, 10.021, 5.348], [8.878, 0.536, 2.588], [10.039, 2.363, 0.675], [3.571, 4.953, 2.587], [7.033, 3.742, 3.381], [2.562, 6.398, 5.285], [1.214, 7.229, 10.485], [4.779, 8.284, 10.543], [1.477, 4.534, 0.86], [9.964, 3.438, 3.136], [3.081, 3.955, 7.376], [1.711, 3.476, 3.997], [6.694, 1.425, 1.31], [3.357, 2.774, 10.617], [9.199, 5.476, 8.078], [1.251, 6.198, 7.768], [0.579, 2.289, 6.574], [0.489, 4.134, 9.076], [8.773, 7.959, 0.901], [8.716, 1.972, 5.205], [7.605, 4.356, 6.31], [5.943, 1.877, 6.699], [1.815, 8.854, 4.791], [10.518, 7.458, 5.97], [5.789, 4.167, 0.651], [5.719, 9.278, 8.292], [6.12, 9.617, 1.963], [8.639, 2.525, 9.164], [0.806, 9.573, 7.489], [4.41, 0.4, 0.405], [0.068, 6.558, 3.017]], "Sn": [[5.496, 4.666, 2.549], [9.106, 5.802, 6.127], [9.633, 9.088, 7.086], [10.701, 2.527, 4.737], [7.054, 7.931, 4.697], [1.653, 7.822, 6.577], [5.193, 0.501, 2.473], [7.86, 6.256, 0.643], [3.0, 7.904, 9.71], [10.709, 6.294, 9.155], [6.824, 2.843, 5.163], [2.646, 0.833, 10.315]], "Zn": [[3.461, 7.901, 4.016], [10.465, 4.223, 0.887], [5.067, 8.021, 1.569], [2.363, 9.514, 1.663], [10.747, 7.536, 1.13], [5.271, 5.226, 9.865], [1.015, 4.17, 7.084], [2.58, 6.078, 1.286], [1.249, 5.4, 4.161], [10.48, 2.442, 9.584], [8.426, 0.64, 9.569], [4.417, 2.49, 7.764], [9.372, 5.289, 3.18], [0.124, 9.753, 9.739], [5.424, 10.046, 10.088], [2.131, 10.768, 4.243]]}}, "structure_relaxed_by_dft": {"cubic_cell_side_angstrom": 10.889, "positions_angstrom": {"In": [[8.126, 9.807, 1.48], [8.282, 2.558, 2.021], [4.28, 5.627, 6.206], [10.768, 0.598, 1.687], [6.567, 7.512, 8.238], [7.581, 4.034, 8.362], [8.226, 0.029, 4.525], [3.439, 2.636, 4.86], [6.477, 10.873, 7.319], [1.659, 0.639, 7.294], [10.608, 8.546, 3.955], [2.501, 3.046, 1.908], [5.588, 2.221, 10.643], [2.473, 4.302, 9.561]], "O": [[3.521, 5.945, 10.239], [3.6, 10.208, 3.062], [8.241, 6.274, 4.387], [3.455, 0.921, 8.467], [9.55, 10.55, 10.87], [7.985, 7.606, 6.645], [5.196, 7.196, 4.728], [3.176, 7.73, 2.055], [9.906, 5.898, 0.019], [0.397, 9.309, 2.051], [8.527, 10.536, 7.837], [3.233, 8.066, 7.761], [6.475, 0.656, 9.46], [8.418, 8.858, 3.506], [9.957, 8.189, 8.893], [3.002, 0.846, 5.689], [6.763, 9.745, 5.519], [1.83, 1.095, 1.254], [2.139, 9.68, 10.464], [5.436, 5.899, 7.808], [6.364, 1.101, 4.067], [0.816, 0.915, 9.309], [8.484, 4.654, 1.542], [0.563, 0.93, 3.744], [5.651, 3.491, 8.976], [7.082, 6.104, 9.745], [6.311, 6.533, 1.999], [4.176, 2.245, 2.868], [10.675, 4.659, 5.515], [4.98, 4.007, 5.029], [9.947, 10.028, 5.355], [8.877, 0.542, 2.588], [10.036, 2.362, 0.666], [3.587, 4.948, 2.587], [7.032, 3.736, 3.386], [2.563, 6.405, 5.284], [1.221, 7.226, 10.484], [4.785, 8.272, 10.554], [1.492, 4.526, 0.863], [9.972, 3.445, 3.123], [3.079, 3.962, 7.379], [1.713, 3.482, 4.005], [6.684, 1.431, 1.321], [3.36, 2.767, 10.624], [9.201, 5.471, 8.084], [1.238, 6.2, 7.76], [0.589, 2.286, 6.57], [0.495, 4.136, 9.081], [8.78, 7.972, 0.902], [8.724, 1.984, 5.2], [7.613, 4.353, 6.308], [5.942, 1.884, 6.706], [1.811, 8.866, 4.796], [10.518, 7.46, 5.964], [5.79, 4.164, 0.659], [5.682, 9.274, 8.281], [6.122, 9.62, 1.972], [8.654, 2.512, 9.119], [0.807, 9.572, 7.497], [4.406, 0.398, 0.419], [0.074, 6.568, 3.014]], "Sn": [[5.515, 4.688, 2.553], [9.104, 5.804, 6.131], [9.634, 9.086, 7.088], [10.703, 2.536, 4.737], [7.053, 7.935, 4.69], [1.647, 7.82, 6.574], [5.19, 0.499, 2.481], [7.878, 6.263, 0.64], [3.009, 7.903, 9.71], [10.711, 6.288, 9.163], [6.823, 2.844, 5.169], [2.649, 0.827, 10.318]], "Zn": [[3.458, 7.944, 4.009], [10.482, 4.221, 0.918], [5.073, 8.018, 1.581], [2.364, 9.517, 1.654], [10.767, 7.54, 1.128], [5.28, 5.236, 9.87], [1.013, 4.175, 7.08], [2.59, 6.073, 1.285], [1.257, 5.406, 4.159], [10.487, 2.449, 9.587], [8.434, 0.639, 9.569], [4.419, 2.506, 7.773], [9.376, 5.3, 3.186], [0.125, 9.759, 9.734], [5.418, 10.045, 10.091], [2.127, 10.78, 4.24]]}}, "run_times": ["r²SCAN response to a field in our DFT code, 4 runs (103 atoms): 31 to 38 s each on one H100."]}